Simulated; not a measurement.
{"formula": "Mg2HfPd3", "space_group": "Cmmm", "property": "relaxed structure and formation energy", "method": {"name": "r²SCAN", "program": "dft", "known_error": "On alloys and other crystals with few anions or none in our tests, it missed measured formation enthalpies by 0.05 eV per atom and volumes by 1.5% on average. Its competing phases and elements may have used any of our builds. Put on one zero, their energies agreed within 0.13 meV per atom in nine of ten, but about one magnetic run in fifty ended in another state."}, "notes": ["A learned potential took the relaxation's first steps, and DFT finished it. No distortion of lower symmetry was looked for, except any that an order of spins or orbitals brings, so the crystal may be unstable against one.", "The values with spin–orbit coupling rest on a further run, with no atom moved. All the others leave it out.", "The hull is built from a list of measured and predicted phases of these elements, in the same method. Most of those were relaxed by a learned potential and then loosely by DFT, which in a few left the potential's cell as it was.", "In our tests the cohesive energies of 22 transition metals missed by 0.4 eV per atom on average, and a compound carries its elements' errors in proportion.", "The states at the Fermi level are averaged over about 0.1 eV.", "A label such as Pd1 counts that element's sites, in the structure's order.", "The formation energy is relative to hcp Mg, hcp Hf and fcc Pd (ferromagnetic in r²SCAN, unlike the real metal; the moments lower that metal by about 10 meV per Pd atom)."], "structure": {"cell": {"a": 4.617, "b": 13.839, "c": 3.151}, "sites": [["Mg", "4i", 0, 0.3303, 0], ["Hf", "2a", 0, 0, 0], ["Pd", "2c", 0.5, 0, 0.5], ["Pd", "4j", 0, 0.1617, 0.5]], "relaxed_in": "r²SCAN", "before_relaxation": {"source": "a calculated one, made by putting other elements into a structure from the Materials Project or the Crystallography Open Database and relaxing it with the learned potential PET-OMat", "space_group": "Cmmm", "cell": {"a": 4.631, "b": 13.901, "c": 3.201}, "sites": [["Mg", "4i", 0, 0.3297, 0], ["Hf", "2a", 0, 0, 0], ["Pd", "2c", 0.5, 0, 0.5], ["Pd", "4j", 0, 0.1612, 0.5]]}}, "values": {"formation_energy_eV_per_atom": -0.702, "energy_above_hull_meV_per_atom": 17, "cohesive_energy_eV_per_atom": 4.38, "band_gap_eV": 0.0, "states_at_fermi_level_per_eV_per_atom": 0.41, "unenhanced_sommerfeld_coefficient_mJ_per_K2_per_mol_of_atoms": 0.97, "density_g_per_cm3": 9.01, "volume_Å3_per_atom": 16.78, "magnetic_order": "none", "formation_energy_with_spin_orbit_eV_per_atom": -0.702, "band_gap_with_spin_orbit_eV": 0.0, "states_at_fermi_level_with_spin_orbit_per_eV_per_atom": 0.4, "dimensions_of_bonding": 3, "is_polar": false, "nearest_neighbours_Å": {"Hf–Pd": 2.74, "Mg–Pd": 2.8}, "neighbours": {"Mg": "8 Pd (4 at 2.80, 2 at 2.82 and 2 at 2.83 Å), 4 Mg (2 at 3.15 and 2 at 3.20 Å) and 2 Hf at 3.29 Å", "Hf": "8 Pd (4 at 2.74 and 4 at 2.79 Å), 2 Hf at 3.15 Å and 4 Mg at 3.29 Å", "Pd1": "4 Hf at 2.79 Å, 4 Mg at 2.83 Å and 6 Pd (2 at 3.15 and 4 at 3.21 Å)", "Pd2": "2 Hf at 2.74 Å, 6 Mg (4 at 2.80 and 2 at 2.82 Å) and 4 Pd (2 at 3.15 and 2 at 3.21 Å)"}, "lowest_mixture_of_other_formulas": [{"formula": "Mg5HfPd6", "space_group": "Immm", "share_of_atoms": 0.5, "formation_energy_eV_per_atom": -0.721, "structure_is_from": "Alexandria"}, {"formula": "MgHfPd2", "space_group": "Fm-3m", "share_of_atoms": 0.5, "formation_energy_eV_per_atom": -0.71, "structure_is_from": "the Materials Project"}], "energy_above_that_mixture_meV_per_atom": 13}, "notes_on_the_results": {"notes": ["The crystal lies 17 meV per atom above another structure of this formula, one built by analogy with a form of Mg₂Pd₃Zn, in space group Cmmm too but with its atoms arranged differently. That structure has a formation energy of −0.720 eV per atom and 16.8 Å³ per atom, and is listed with 12 atoms in its primitive cell. On its own mesh of k-points, that structure's gap is zero in r²SCAN.", "No lower state came from starting with parallel or opposed spins."]}, "run_times": {"relaxation_and_ground_state": ["The learned potential PET-MAD, first guess at the structure, which DFT may not use (6 atoms): 12 s on 4 vCPUs (AMD EPYC).", "r²SCAN single point, 9 runs: from 4 s (6 atoms, 384 k-points, light settings) to 15 s (12 atoms, 160 k-points, spin-polarised, light settings) on 4 vCPUs, summing to 84 s.", "r²SCAN single point, 3 runs (spin-polarised, light settings): from 7 s (6 atoms, 320 k-points) to 18 s (12 atoms, 168 k-points) on 16 vCPUs, summing to 38 s.", "r²SCAN relaxation, 2 runs (6 atoms): 14 s (384 k-points, 8 steps) and 19 s (864 k-points, 5 steps) on 4 vCPUs.", "r²SCAN single point with band energies (6 atoms, 432 k-points, bands at 359 k-points): 34 s on 4 vCPUs (Intel Xeon Platinum 8488C).", "r²SCAN single point with density of states (6 atoms, 243 k-points, 1,944-point k-mesh for the density of states): 8 s on 4 vCPUs (AMD EPYC 9R45).", "r²SCAN+SOC single point with density of states (6 atoms, 243 k-points, 1,944-point k-mesh for the density of states): 58 s on 4 vCPUs (Intel Xeon 6975P-C).", "Together these used 25 vCPU-minutes."]}}